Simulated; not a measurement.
{"formula": "HoNiSn", "space_group": "Pnma", "property": "plasma frequency and Fermi velocity", "method": {"name": "r²SCAN", "program": "Our DFT code and BoltzTraP2 26.3.1", "known_error": "In our tests on 28 metals, its plasma frequencies missed the measured ones by 13% in the median and were mostly too high, most of all in the magnets Fe and FeSn, at 1.7 and 2.6 times the measured."}, "notes": ["BoltzTraP2 interpolated the bands from 2565 irreducible k-points. The sums over the Fermi surface are at 300 K, without spin–orbit coupling. The plasma frequency is Drude's, unscreened. All electrons are taken to have one mean free path λ, which isn't calculated. Correlations that make electrons heavier are left out.", "The remaining notes are on the crystal's structure and ground state.", "Ho is calculated as trivalent, with its 4f electrons held in the core, so their moment and levels are left out. Its PAW file is pslibrary's, regenerated with an added f projector that was set by agreement with VASP.", "The ground state's values with spin–orbit coupling are our DFT code's without it, plus the changes that VASP finds in r²SCAN, since our DFT code can't add it with our PAW files that hold 4f electrons in the core."], "values": {"plasma_frequency_eV": 3.56, "rms_fermi_velocity_1e5_m_per_s": 4.32, "resistivity_times_mean_free_path_1e-16_ohm_m2": 17.7, "lowest_plasma_frequency_eV": 3.16, "highest_plasma_frequency_eV": 4.24, "resistivity_times_mean_free_path_along_best_axis_1e-16_ohm_m2": 12.1, "resistivity_times_mean_free_path_along_worst_axis_1e-16_ohm_m2": 24.9}, "structure": {"cell": {"a": 7.07, "b": 4.437, "c": 7.599}, "sites": [["Ho", "4c", 0.0138, 0.25, 0.203], ["Ni", "4c", 0.2999, 0.25, 0.9158], ["Sn", "4c", 0.1904, 0.25, 0.5872]], "relaxed_in": "r²SCAN", "starting_structure": "a calculated one from the Materials Project"}, "ground_state": {"method": "r²SCAN", "program": "our DFT code", "energy_above_hull_meV_per_atom": 0, "magnetic_order_without_4f_moments": "none"}, "notes_on_the_results": {"notes": ["The plasma frequency is 4.24 eV along b, 3.18 along c and 3.16 along a, with a root mean square of 3.56. On their own k-mesh, these sums have 0.52 states per eV and atom at the Fermi level.", "The resistivity times λ is 12.1 × 10⁻¹⁶ Ω m² along b, 21.4 along a and 24.9 along c, with a harmonic mean of 17.7."]}, "run_times": {"this_property": ["Our DFT code, r²SCAN single point with band energies, 11 runs (12 atoms, 180 k-points): from 17 s (bands at 168 k-points) to 43 s (bands at 1,001 k-points) on 16 vCPUs (AMD EPYC), summing to 5.3 min.", "BoltzTraP2, band interpolation and Boltzmann transport, 5 runs (12 atoms, 6 bands): from 2 s (69 irreducible k-points) to 36 s (2,565 irreducible k-points) on 4 vCPUs (Intel Xeon), summing to 52 s.", "Together these used 88 vCPU-minutes."]}}